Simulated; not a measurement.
{"what": "the N 1s XPS line, atom by atom", "series": ["the N 1s line in this stack, by the atom's bonds and depth, with typical atoms of the commonest and the most unlike bondings", "the N 1s line of N in each bonding at an interface, from that of the TiN electrode there, by the stack"], "stack": "amorphous HfO₂ between TiN(001) electrodes", "model": "The clean cell has 289 atoms and an area of 116 Å², with sides of 10.8 and 10.8 Å. It repeats the electrode and the oxide with no vacuum, so it's a shorted capacitor with two interfaces, whose outer planes of metal are 18.8 Å apart. The electrode is 5 atomic planes of rock-salt TiN(001). It has r²SCAN's lattice. The oxide has its exact formula, with no further oxygen for the electrode. So thin a glass lies partly in layers along the electrodes. The learned potential PET-MAD melted the oxide and cooled it over 19 ps to its bulk's density, with springs that kept the electrode whole and the layers from mixing. r²SCAN took the lowest of 3 such stacks, tried 14 local disturbances on it (none of the last round lowered it by over 0.06 eV), and relaxed its atoms and period. It is one model, and a real interface has many structures. A barrier comes from a straight line through the oxide's inner potentials, extended towards the metal, though in a glass they can bend. ", "method": "XPS binding energies by ΔSCF in VASP 6.6.1, with plane waves to 420 eV and PAW potentials, in the meta-GGA r²SCAN, the meta-GGA LAK and the GGA PBEsol, each self-consistent. A binding energy is the total energy with one core electron taken from one atom, less the ground state's, with the atoms held. The valence electrons relax about the hole. The hole is spherical and has no spin, and the other core electrons are frozen, so there are no multiplets, spin–orbit splittings, satellites or widths. The structures were relaxed beforehand in our DFT code's r²SCAN. The runs have the one k-point (¼, ¼, 0), 0.2 eV of Gaussian smearing and no spin. The electron goes to the Fermi level, so the cell stays neutral. The hole's periodic images are removed by this study's own model of a Gaussian charge between grounded plates, with the oxide's calculated optical permittivity. The metal's electrons screen the hole, partly on its own atom, whose gain is counted in the bands within about 1 eV of the Fermi level. Holes are made only in the metal and within about 5.5 Å of it, since in so small a cell a further one and its images can pull the oxide's conduction band down to the Fermi level. The PAW files are Hf_sv_GW, N, O and Ti_sv. Where mixing didn't settle, a run went on by direct minimisation, and any error from FEXCP is that first try's.", "known_errors": "Against measurements, this study's HSE06 values (r²SCAN's at metals) were off on average by 0.32 eV (28.4%) in 55 shifts of atoms at interfaces or defects (with the right sign in 50 of the 51 of 0.3 eV or more), 0.33 eV (12.1%) in 16 shifts between layers (with the right sign in 16 of the 16 of 0.3 eV or more) and 0.42 eV (42% of a typical shift of 1 eV) in 38 lines counted from another element's or from a metal's Fermi level. Our marks are 25% with nine right signs in ten for each of the first two groups, and 0.5 eV for the third. By those, the first misses. Without GeO₂'s values, whose miss led us to change Ge's PAW file, the first group was 0.29 eV (26.6%) off, and the first misses. 49 more measured values have no calculated one. A measured peak's assignment to a bonding is itself often inferred, and some were measured on another shell, as Ga's and Ge's 3d. As a test of the frozen core, HSE06's shifts between gas molecules were set against all-electron ΔSCF in PySCF: N 1s was, on average over 5 shifts, 0.07 eV (2%) off. The oxide's binding energies include this model's interface dipole, and are probably too high: against 18 measurements, such stacks' barriers for electrons in our DFT code's HSE06 were 0.8 eV off on average (25%) with oxidised interfaces and 1.3 eV (42%) with stoichiometric ones, mostly too low. In r²SCAN, in two stacks on Ru, a 4 × 4 mesh of k-points lowered the metal's line by 0.12 to 0.13 eV, which can be most of a metal atom's shift, and six of the oxide's by up to 0.06 eV (6% of a shift of 1 eV). In four stacks, twice the area moved eight of the oxide's lines by −0.07 to +0.12 eV. It raised most those whose hole draws part of an electron into the oxide, as happens where the barrier is low. ", "conventions": "A shift is positive where the binding energy is higher, and counts from a layer's mean line in the clean stack: N 1s from that of the electrode. A mean line is that of the layer's regular inner atoms, with their mean initial state and the mean screening of up to three of them. In the oxide they are those 3 to 5.5 Å from the metal, which screens them more than it would a thick film, and so unevenly that this zero is uncertain by a few tenths of an eV. A shift's initial-state part is that of the core's Kohn–Sham level in the ground state, and its final-state part is the rest, which comes from how the hole is screened. Each binding energy is calculated as a difference from the same line in a gas, and put on an absolute scale by the measured N 1s at 405.56 eV in NH₃ (as given in Huang, J. Chem. Theory Comput., 20, 7990, 2024). A shift uses no measured value. Bader charges are our DFT code's, in r²SCAN, without the hole. Atoms keep their numbers in the clean stack. A depth counts from the plane that divides two layers, which an interface's own atoms can lie on either side of.", "mean_lines": [{"line": "N 1s", "layer": "electrode", "inner_atoms": 13, "of_which_a_hole_counts_in_the_mean": 1, "shift_eV": "the zero", "N 1s binding energy from the Fermi level, eV": {"r²SCAN": 397.13, "LAK": 397.06, "PBEsol": 397.36}, "standard_deviation_of_their_initial_state_shifts_in_PBEsol_eV": 0.05}], "atoms_with_a_hole": [{"atom": "N106", "place": "in the electrode's outer plane at interface 1", "bonds_angstrom": {"Ti116": 2.051, "Ti109": 2.067, "Ti126": 2.071, "Ti86": 2.098, "Ti117": 2.144}, "bader_charge": -1.7, "N 1s shift, eV": {"r²SCAN": -0.46, "LAK": -0.47, "PBEsol": -0.46}, "parts_of_PBEsol's_shift_eV": {"initial_state": -0.41, "final_state": -0.05}, "N 1s binding energy from the Fermi level, eV": {"r²SCAN": 396.66, "LAK": 396.59, "PBEsol": 396.9}}, {"atom": "N16", "place": "in the electrode's outer plane at interface 2", "bonds_angstrom": {"Ti48": 2.114, "Hf274": 2.133, "Ti24": 2.136, "Ti19": 2.166, "Ti20": 2.173, "Ti6": 2.229}, "bader_charge": -1.87, "N 1s shift, eV": {"r²SCAN": 0.19, "LAK": 0.21, "PBEsol": 0.16}, "parts_of_PBEsol's_shift_eV": {"initial_state": 0.06, "final_state": 0.1}, "N 1s binding energy from the Fermi level, eV": {"r²SCAN": 397.32, "LAK": 397.27, "PBEsol": 397.52}}, {"atom": "N61", "place": "4.2 Å into the electrode from the electrode's outer plane at interface 2", "bonds_angstrom": {"Ti95": 2.11, "Ti73": 2.114, "Ti65": 2.118, "Ti66": 2.118, "Ti43": 2.122, "Ti72": 2.13}, "bader_charge": -1.82, "N 1s shift, eV": {"r²SCAN": 0.0, "LAK": 0.0, "PBEsol": 0.0}, "parts_of_PBEsol's_shift_eV": {"initial_state": 0.0, "final_state": 0.0}, "N 1s binding energy from the Fermi level, eV": {"r²SCAN": 397.13, "LAK": 397.06, "PBEsol": 397.36}}], "agreement_of_the_functionals_on_those_shifts": {"margin": 0.1, "all methods": {"on_each_atom's_sign": {"agree": 2, "disagree": 0, "too_close_to_tell": 1}, "on_each_pair's_order": {"agree": 3, "disagree": 0}}, "LAK against r²SCAN": {"on_each_atom's_sign": {"agree": 2, "disagree": 0, "too_close_to_tell": 1}, "on_each_pair's_order": {"agree": 3, "disagree": 0}, "mean_difference": 0.00333, "mean_absolute_difference_as_percent_of_the_mean_size": 4.6, "mean_absolute_difference_in_changes_between_atoms_as_percent_of_their_mean_size": 4.6}, "PBEsol against r²SCAN": {"on_each_atom's_sign": {"agree": 2, "disagree": 0, "too_close_to_tell": 1}, "on_each_pair's_order": {"agree": 3, "disagree": 0}, "mean_difference": -0.01, "mean_absolute_difference_as_percent_of_the_mean_size": 4.6, "mean_absolute_difference_in_changes_between_atoms_as_percent_of_their_mean_size": 4.6}}, "PBEsol's initial-state shifts of all the N atoms, with no hole": [{"layer": "electrode", "bonded_to": "five Ti and one Hf", "atoms": 14, "mean_eV": 0.01, "range_eV": [-0.18, 0.19]}, {"layer": "electrode", "bonded_to": "five Ti", "atoms": 12, "mean_eV": -0.33, "range_eV": [-0.44, -0.18]}, {"layer": "electrode", "bonded_to": "six Ti", "atoms": 39, "mean_eV": 0.08, "range_eV": [-0.09, 0.19]}], "median minutes for one hole on 32 CPUs, with each functional starting from the last one's orbitals": {"PBEsol": 13.2, "r²SCAN": 8.7, "LAK": 10.8}, "run_times": ["single points of the ground state in VASP, in PBEsol, then r²SCAN, then LAK (289 atoms): 1,468 s on 32 vCPUs (Intel Xeon).", "single points with a core hole in VASP, in PBEsol, then r²SCAN, then LAK, 3 runs (289 atoms): 1,742 to 4,070 s each on 32 vCPUs (AMD EPYC)."]}